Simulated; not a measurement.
{"material": "amorphous SiO₂/largely crystalline HfO₂ with an oxide layer of 50% Tc and 50% Y, at 3.6×10¹⁴ cations/cm²", "family": "thinner and thicker dipole layers between amorphous silica and largely crystalline hafnia", "design": {"dopant": "Tc", "codopant": "Y", "share": 50, "cations": 4}, "added_cations_1e14_per_cm2": {"Tc": 1.81, "Y": 1.81}, "method": "Learned potentials made this structure. NEP89 quenched the two films, and PET-MAD relaxed them, and then, with every mass set to 25 u, melted the middle of the stack at 5000 K, held it at 3200 K for 4.5 ps, cooled it to 1400 K in 9 ps and then to 100 K, and relaxed it. r²SCAN at 500 eV (PAW, Γ point, dipole correction) then relaxed it for up to 12 steps, towards 0.12 eV/Å. Atoms tagged 0 stayed where the potentials put them, and those tagged 2 moved as one body. The undoped stacks' and crystalline oxides' values were calculated beforehand in the DFT code, with the same PAW files. A threshold shift is the vacuum step of a blank, which is the same stack with a layer of HfO₂, less this stack's. In trials with Tc alone, at eight cations a cell, no chain of bonds joined the silica to the hafnia in 8 of 11 cells. The shift of such a cell is that of two separate faces with the oxide between them, and not of a bonded gate stack. The blank's layer has as many cations as this one. What HSE06 adds to the blank is taken from a blank with eight. No cell was tested for whether bonds still join the silica to the hafnia.", "check_against_measurements": "At this dose the method failed its check. With La, Al and Y, mean shifts from the blank were 0.165 V off, where predicting no shift gives 0.166, though the three came out in the measured order. From the stack with no layer, which wasn't the check's zero, they were 0.05 V off. The measured values were interpolated or scaled from other doses, and the other elements and quantities are unchecked at this one. No measured shift was compared for Tc. Measured with Y alone, in other stacks: −0.14 V for 0.1 nm of its oxide, and −0.22 V for 0.7 nm (Zheng et al., IEEE Transactions on Electron Devices, 2022).", "limits": "There is no silicon channel, gate metal or fixed charge, and the layer was put at the interface by hand. The potentials have no explicit long-range electrostatics. PET-MAD's energies favour large dipoles more than r²SCAN's do, so it probably exaggerates differences between layers. The slab's free faces can set its gap. The melt's height is fixed by an assumed volume for each oxide, which the added thickness mostly repeats.", "note": "This is one small glass. Its step scatters from glass to glass by 0.6 to 1.2 V, depending on the layer, so only the mean of many is a prediction. A state's shares are as the DFT code divides it among the atoms, and another division would give other shares.", "zero_of_the_shifts": "The blank only adds HfO₂ to HfO₂, which should shift nothing, yet its vacuum step lies 0.21 ± 0.05 V from that of the stack with no layer, for an unknown cause. So the zero of these shifts is unsure by about that much, and those from the blank were mostly more negative than the measured ones.", "threshold_shift_of_all_cells_V": {"mean": -0.266, "standard_error": 0.083, "cells": 114, "mean_from_the_stack_with_no_layer": -0.044}, "r2SCAN": {"vacuum_step_hafnia_less_silica_eV": 0.956, "slab_gap_eV": 1.012, "highest_filled_state_shares": {"O": 0.96, "Si": 0.0, "Hf": 0.04, "Y": 0.0, "Tc": 0.0}, "lowest_empty_state_shares": {"O": 0.48, "Si": 0.0, "Hf": 0.02, "Y": 0.01, "Tc": 0.49}, "threshold_shift_V": -2.33, "largest_force_left_eV_per_angstrom": 0.079, "dopants": {"Tc": {"effective_coordination_number": 4.19, "oxygen_bond_angstrom": 1.776, "share_of_its_oxygens_on_Si": 0.0, "share_of_its_oxygens_on_Hf": 0.56}, "Y": {"effective_coordination_number": 4.03, "oxygen_bond_angstrom": 2.181, "share_of_its_oxygens_on_Si": 0.5, "share_of_its_oxygens_on_Hf": 0.4}}, "Si_O_Si_bridges": 44, "oxygens_on_one_Si": 8, "O_O_bonds": 0}, "structure_from_the_learned_potentials": {"cell_angstrom": [10.5, 10.5, 29.0], "elements": "O O O O Si O Si O O O O O Si O O Si Si Si O Si Si O O O Si O Si O O Si O O O Si O O O O O Si Si O O Si O O O O O Si Si O O O O O O Si Si O Si O O O Si Si O O Si O O Si O Hf Hf O O O O O O O O O O O O Hf O O Hf Hf O O O Hf Hf O O Hf O Hf Hf O Hf Hf Hf Hf O O Hf O Hf O O O O O O O O O O Hf O O O O Hf Hf Hf Hf O O O O Hf O Hf O O Hf O O O O Y O O Y Tc O O O O O Tc O", "tags": "01001111001000010100011011110001001000001110110010001011111100011010110121211222221112211222122211121112112111222212111121112122211212222221211111111111111111", "positions_angstrom": [[7.958, 3.794, 7.816], [7.635, 7.223, 15.168], [5.118, 6.359, 5.516], [9.864, 5.05, 6.265], [2.914, 9.666, 9.709], [0.505, 3.346, 9.796], [5.198, 2.122, 12.865], [6.536, 1.278, 12.387], [9.252, 0.925, 7.968], [0.346, 1.408, 5.835], [7.943, 3.326, 11.517], [6.62, 9.999, 7.83], [1.799, 3.466, 8.779], [5.679, 4.941, 7.605], [5.818, 0.955, 5.657], [1.377, 8.326, 11.763], [1.825, 1.175, 6.512], [6.536, 8.036, 14.222], [1.164, 7.209, 6.723], [4.845, 2.131, 6.208], [5.746, 4.946, 5.972], [6.133, 3.568, 9.853], [9.354, 1.364, 12.256], [1.703, 10.051, 6.518], [2.724, 1.918, 10.925], [6.239, 8.385, 10.148], [6.962, 7.306, 11.148], [6.371, 5.782, 11.212], [5.318, 7.782, 7.846], [0.31, 5.913, 7.297], [3.46, 8.271, 6.171], [3.946, 1.68, 11.924], [8.858, 8.914, 8.997], [5.643, 9.071, 8.779], [5.161, 7.304, 14.79], [2.117, 8.838, 8.596], [7.311, 4.863, 5.508], [4.976, 3.59, 5.456], [1.847, 2.175, 7.8], [2.095, 8.552, 6.998], [9.57, 7.564, 9.608], [10.087, 1.138, 17.442], [7.863, 0.778, 10.18], [9.296, 1.217, 6.338], [0.373, 7.783, 10.571], [2.977, 3.219, 9.944], [4.357, 10.012, 9.097], [9.771, 6.56, 8.322], [8.458, 6.959, 10.612], [6.4, 3.652, 8.289], [5.002, 7.804, 6.246], [8.697, 2.614, 5.762], [2.773, 8.808, 11.064], [8.28, 0.032, 5.789], [10.352, 0.178, 10.198], [6.2, 9.569, 14.548], [9.724, 8.708, 17.065], [9.028, 0.029, 9.268], [7.857, 1.611, 11.566], [1.8, 7.288, 12.888], [6.719, 10.214, 6.193], [3.318, 1.574, 5.934], [5.481, 2.404, 7.718], [1.308, 1.825, 11.882], [0.222, 0.558, 11.715], [8.514, 4.124, 6.32], [2.397, 0.653, 10.001], [6.064, 8.851, 5.568], [6.472, 4.194, 11.284], [6.939, 7.872, 12.642], [1.253, 4.799, 8.03], [1.131, 6.145, 13.889], [6.25, 2.481, 21.72], [2.763, 9.251, 19.543], [7.714, 2.479, 23.113], [7.857, 1.95, 15.822], [0.073, 4.216, 19.865], [0.996, 5.981, 21.724], [0.997, 9.486, 21.72], [0.999, 2.484, 21.73], [8.972, 9.494, 21.523], [3.76, 7.735, 23.479], [3.807, 9.424, 17.977], [2.826, 9.758, 15.45], [2.437, 7.309, 19.529], [6.567, 4.227, 23.542], [3.724, 9.496, 21.524], [5.845, 9.536, 18.758], [2.289, 1.73, 19.214], [3.759, 4.233, 23.49], [5.136, 7.73, 22.014], [7.719, 5.978, 23.112], [6.316, 2.891, 18.265], [1.322, 7.734, 23.532], [8.975, 2.482, 21.531], [5.13, 0.732, 22.012], [2.352, 4.646, 16.792], [4.924, 1.972, 14.41], [10.23, 0.783, 19.942], [10.381, 0.734, 22.015], [4.978, 0.685, 19.815], [4.171, 6.025, 19.24], [5.573, 2.447, 16.248], [6.572, 7.729, 23.538], [9.645, 9.514, 19.148], [4.106, 2.438, 19.258], [7.719, 9.483, 23.109], [9.433, 6.936, 16.314], [6.222, 4.32, 15.953], [7.8, 4.384, 19.997], [2.469, 5.981, 23.109], [6.246, 9.481, 21.724], [2.467, 2.483, 23.118], [9.006, 4.233, 23.486], [7.745, 9.769, 18.882], [1.315, 0.731, 23.542], [5.912, 8.229, 17.193], [0.569, 6.018, 17.34], [5.027, 7.907, 19.854], [4.738, 4.2, 19.962], [9.006, 0.731, 23.488], [8.894, 3.316, 17.85], [10.231, 7.698, 19.857], [4.69, 9.426, 15.946], [6.564, 0.732, 23.538], [2.096, 5.365, 14.93], [3.757, 0.734, 23.486], [1.318, 4.235, 23.544], [10.384, 7.734, 22.01], [0.811, 6.022, 19.318], [5.971, 6.261, 16.422], [10.383, 4.231, 22.018], [3.987, 6.0, 17.147], [8.974, 5.984, 21.526], [9.011, 7.735, 23.48], [3.726, 5.979, 21.526], [2.468, 9.486, 23.108], [3.724, 2.486, 21.532], [5.131, 4.228, 22.018], [8.14, 5.722, 17.316], [6.248, 5.977, 21.727], [0.465, 2.416, 18.953], [0.971, 3.159, 17.05], [10.408, 1.308, 14.954], [6.093, 5.62, 18.445], [5.525, 0.5, 16.965], [10.27, 3.621, 11.69], [1.173, 9.667, 18.477], [3.871, 3.06, 17.187], [0.938, 10.063, 16.34], [7.454, 4.287, 18.397], [5.513, 3.675, 12.449], [0.033, 7.016, 14.71], [9.619, 3.896, 15.332], [0.458, 5.112, 12.85], [2.453, 4.834, 18.867], [9.525, 2.357, 16.046], [0.684, 9.697, 12.434]]}, "structure_after_r2SCAN": {"cell_angstrom": [10.5, 10.5, 29.0], "elements": "O O O O Si O Si O O O O O Si O O Si Si Si O Si Si O O O Si O Si O O Si O O O Si O O O O O Si Si O O Si O O O O O Si Si O O O O O O Si Si O Si O O O Si Si O O Si O O Si O Hf Hf O O O O O O O O O O O O Hf O O Hf Hf O O O Hf Hf O O Hf O Hf Hf O Hf Hf Hf Hf O O Hf O Hf O O O O O O O O O O Hf O O O O Hf Hf Hf Hf O O O O Hf O Hf O O Hf O O O O Y O O Y Tc O O O O O Tc O", "tags": "01001111001000010100011011110001001000001110110010001011111100011010110121211222221112211222122211121112112111222212111121112122211212222221211111111111111111", "positions_angstrom": [[7.958, 3.794, 7.816], [7.524, 7.439, 15.078], [5.118, 6.359, 5.516], [9.864, 5.05, 6.265], [2.906, 9.69, 9.701], [0.493, 3.317, 9.769], [5.162, 2.126, 12.829], [6.504, 1.295, 12.351], [9.252, 0.925, 7.968], [0.346, 1.408, 5.835], [7.92, 3.324, 11.498], [6.62, 9.999, 7.83], [1.799, 3.466, 8.779], [5.679, 4.941, 7.605], [5.818, 0.955, 5.657], [1.365, 8.365, 11.751], [1.825, 1.175, 6.512], [6.428, 8.207, 14.117], [1.164, 7.209, 6.723], [4.845, 2.131, 6.208], [5.746, 4.946, 5.972], [6.123, 3.591, 9.844], [9.322, 1.359, 12.226], [1.703, 10.051, 6.518], [2.702, 1.927, 10.897], [6.246, 8.382, 10.117], [6.964, 7.316, 11.129], [6.374, 5.794, 11.217], [5.318, 7.782, 7.846], [0.31, 5.913, 7.297], [3.46, 8.271, 6.171], [3.933, 1.668, 11.87], [8.858, 8.914, 8.997], [5.643, 9.071, 8.779], [5.062, 7.452, 14.646], [2.117, 8.838, 8.596], [7.311, 4.863, 5.508], [4.976, 3.59, 5.456], [1.847, 2.175, 7.8], [2.095, 8.552, 6.998], [9.572, 7.567, 9.61], [9.912, 1.362, 17.292], [7.847, 0.776, 10.16], [9.296, 1.217, 6.338], [0.376, 7.809, 10.548], [2.976, 3.237, 9.927], [4.357, 10.012, 9.097], [9.771, 6.56, 8.322], [8.454, 6.957, 10.595], [6.4, 3.652, 8.289], [5.002, 7.804, 6.246], [8.697, 2.614, 5.762], [2.76, 8.858, 11.059], [8.28, 0.032, 5.789], [10.349, 0.185, 10.187], [6.063, 9.742, 14.376], [9.678, 8.899, 16.872], [9.023, 0.029, 9.272], [7.832, 1.614, 11.55], [1.806, 7.326, 12.852], [6.719, 10.214, 6.193], [3.318, 1.574, 5.934], [5.481, 2.404, 7.718], [1.296, 1.831, 11.855], [0.201, 0.574, 11.708], [8.514, 4.124, 6.32], [2.38, 0.679, 9.946], [6.064, 8.851, 5.568], [6.461, 4.206, 11.282], [6.92, 7.967, 12.571], [1.253, 4.799, 8.03], [1.036, 6.2, 13.781], [6.017, 2.707, 21.551], [2.646, 9.456, 19.375], [7.482, 2.704, 22.944], [7.834, 2.171, 15.683], [-0.141, 4.446, 19.69], [0.764, 6.207, 21.554], [0.764, 9.711, 21.551], [0.766, 2.71, 21.561], [8.74, 9.72, 21.353], [3.528, 7.961, 23.31], [3.62, 9.662, 17.75], [2.688, 9.929, 15.212], [2.257, 7.526, 19.328], [6.334, 4.452, 23.373], [3.491, 9.721, 21.354], [5.688, 9.774, 18.581], [2.062, 1.99, 19.037], [3.526, 4.459, 23.321], [4.904, 7.955, 21.844], [7.486, 6.204, 22.943], [6.135, 3.046, 18.195], [1.089, 7.96, 23.363], [8.742, 2.708, 21.362], [4.898, 0.957, 21.843], [2.233, 4.807, 16.7], [4.845, 2.023, 14.362], [9.983, 1.0, 19.774], [10.148, 0.96, 21.846], [4.718, 0.87, 19.645], [3.992, 6.249, 19.1], [5.465, 2.616, 16.187], [6.339, 7.955, 23.369], [9.481, 9.71, 18.986], [3.884, 2.659, 19.154], [7.486, 9.708, 22.94], [9.341, 7.106, 16.176], [6.146, 4.479, 15.931], [7.609, 4.535, 19.861], [2.236, 6.207, 22.94], [6.013, 9.706, 21.554], [2.235, 2.708, 22.948], [8.774, 4.459, 23.317], [7.593, 9.941, 18.627], [1.082, 0.957, 23.372], [5.706, 8.408, 17.058], [0.444, 6.198, 17.189], [4.782, 8.168, 19.674], [4.556, 4.425, 19.79], [8.773, 0.956, 23.318], [8.722, 3.617, 17.664], [10.037, 7.897, 19.679], [4.531, 9.61, 15.772], [6.331, 0.957, 23.369], [1.994, 5.427, 14.815], [3.524, 0.96, 23.317], [1.086, 4.461, 23.375], [10.151, 7.96, 21.841], [0.637, 6.24, 19.178], [5.898, 6.466, 16.319], [10.15, 4.456, 21.849], [3.861, 6.144, 17.014], [8.741, 6.21, 21.357], [8.778, 7.961, 23.31], [3.494, 6.205, 21.357], [2.235, 9.712, 22.938], [3.491, 2.712, 21.362], [4.898, 4.453, 21.848], [7.977, 6.004, 17.192], [6.015, 6.203, 21.558], [0.224, 2.622, 18.839], [0.752, 3.342, 16.895], [10.399, 1.492, 14.779], [5.968, 5.85, 18.347], [5.427, 0.659, 16.839], [10.244, 3.621, 11.671], [1.017, 9.919, 18.382], [3.71, 3.217, 17.032], [0.875, 10.289, 16.25], [7.266, 4.472, 18.257], [5.48, 3.681, 12.417], [-0.136, 7.039, 14.504], [9.582, 4.095, 15.099], [0.457, 5.18, 12.669], [2.282, 5.03, 18.745], [9.518, 2.561, 15.852], [0.651, 9.714, 12.419]]}, "run_times": ["melt and quench of 2 cells with the learned potential PET-MAD, 64 runs (158 atoms): 2,080 to 5,128 s each on 4 vCPUs (AMD EPYC, Intel Xeon).", "r²SCAN relaxation, 128 runs (158 atoms): 125 to 677 s each on 16 vCPUs (AMD EPYC, Intel Xeon).", "HSE06 single point, 3 runs (158 atoms): 720 to 1,061 s each on 16 vCPUs (AMD EPYC)."]}